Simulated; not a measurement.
{"formula": "In2Se5", "space_group": "I4/m", "property": "effective masses", "method": {"name": "r²SCAN+rVV10 without spin–orbit coupling or phonons, as the bare bands' conductivity masses, averaged over each edge's carriers at 300 K", "program": "The DFT code and BoltzTraP2 26.3.1", "known_error": "In our tests against HSE06 with spin–orbit coupling, r²SCAN's mean masses were 8% off for the electrons of 12 semiconductors and 13% off for the holes of nine, which were mostly too light."}, "notes": ["A carrier's mass is the harmonic mean over directions.", "The distance to the next band is the least at one k-point, among the states within 0.1 eV of the edge.", "Coordinates of k are in the reciprocal axes of the conventional cell.", "The remaining notes are on the crystal's structure and ground state.", "The gap in r²SCAN+rVV10 is typically 20 to 30% too narrow, by our tests."], "caution": "The crystal's structure or ground state is in some doubt; see the notes after the results.", "structure": {"cell": {"a": 7.345, "c": 7.001}, "sites": [["In", "4d", 0, 0.5, 0.25], ["Se", "2a", 0, 0, 0], ["Se", "8h", 0.1874, 0.3115, 0]], "relaxed_in": "r²SCAN+rVV10", "starting_structure": "a calculated one from the Open Quantum Materials Database"}, "values": {"electron_mass_mₑ": 0.22, "electron_masses_by_direction_mₑ": {"in the ab plane": 0.21, "along c": 0.25}, "electron_density_of_states_mass_mₑ": 0.55, "effective_density_of_conduction_states_at_300_K_per_cm3": 1e+19, "conduction_bottom_at": "near k = (0.26, 0.12, 0)", "distance_to_the_next_conduction_band_eV": 0.96, "hole_mass_mₑ": 0.68, "hole_masses_by_direction_mₑ": {"in the ab plane": 0.47, "along c": 5.4}, "hole_density_of_states_mass_mₑ": 2.7, "effective_density_of_valence_states_at_300_K_per_cm3": 1.1e+20, "valence_top_at": "near k = (0.5, 0.5, 0.24)", "distance_to_the_next_valence_band_eV": 0.11}, "ground_state": {"method": "r²SCAN+rVV10", "program": "dft", "energy_above_hull_meV_per_atom": 43, "magnetic_order": "none"}, "notes_on_the_results": {"notes": ["The remaining notes are on the crystal's structure and ground state.", "Another structure of this formula, one built by analogy with a form of In₂Te₅, in space group Cc, lies 24 meV per atom below the crystal."]}, "run_times": {"this_property": ["r²SCAN+rVV10 single point with band energies, 2 runs (7 atoms, 45 k-points): 7 s (bands at 42 k-points) and 7 s (bands at 2 k-points) on 4 vCPUs (AMD EPYC).", "r²SCAN+rVV10 single point with band energies, 5 runs (7 atoms, 45 k-points): from 6 s (bands at 257 k-points) to 14 s (bands at 320 k-points) on 16 vCPUs (AMD EPYC), summing to 52 s.", "BoltzTraP2, band interpolation and Boltzmann transport (7 atoms, 4 bands, 787 irreducible k-points): 24 s on 4 vCPUs (AMD EPYC).", "Together these used 16 vCPU-minutes."]}}